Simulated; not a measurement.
{"material": "amorphous SiO₂/largely crystalline HfO₂ with an oxide layer of 50% La and 50% Tm", "family": "dipole layers between amorphous silica and largely crystalline hafnia", "design": {"dopant": "La", "codopant": "Tm", "share": 50}, "added_cations_1e14_per_cm2": {"La": 3.63, "Tm": 3.63}, "method": "Learned potentials made this structure. NEP89 quenched the two films, and PET-MAD relaxed them, and then, with every mass set to 25 u, melted the middle of the stack at 5000 K, held it at 3200 K for 4.5 ps, cooled it to 1400 K in 9 ps and then to 100 K, and relaxed it. r²SCAN in our DFT code at 500 eV (PAW, Γ point, dipole correction) then relaxed it for up to 12 steps, towards 0.12 eV/Å. Atoms tagged 0 stayed where the potentials put them, and those tagged 2 moved as one body. The undoped stacks' and crystalline oxides' values were calculated beforehand in our DFT code, with the same PAW files. A threshold shift is the vacuum step of a blank, which is the same stack with a layer of HfO₂, less this stack's. The learned potential is poor for open 4f shells, so it melted Lu in place of Tm, and only the DFT relaxation tells the two apart. There Tm is trivalent, with its 4f electrons held in the core, so their levels are left out of the gap.", "check_against_measurements": "This method missed its check: for six elements, differences between mean shifts were 0.32 V off, where 0.25 was allowed and predicting no change gives 0.44. That supports a large change's direction, and not its size. The other quantities are unchecked. No measured shift was compared for Tm.", "limits": "There is no silicon channel, gate metal or fixed charge, and the layer was put at the interface by hand. The potentials have no explicit long-range electrostatics. PET-MAD's energies favour large dipoles more than r²SCAN's do, so it probably exaggerates differences between layers. The slab's free faces can set its gap. The melt's height is fixed by an assumed volume for each oxide, which the added thickness mostly repeats.", "note": "This is one small glass. Its step scatters from glass to glass by 0.6 to 1.2 V, depending on the layer, so only the mean of many is a prediction. A state's shares are as our DFT code divides it among the atoms, and another division would give other shares.", "caution": "Some of these results are doubtful; see the notes after them.", "zero_of_the_shifts": "The blank only adds HfO₂ to HfO₂, which should shift nothing, yet its vacuum step lies 0.26 ± 0.05 V from that of the stack with no layer, for an unknown cause. So the zero of these shifts is unsure by about that much, and those from the blank were mostly more negative than the measured ones.", "threshold_shift_of_all_cells_V": {"mean": -0.441, "standard_error": 0.075, "cells": 128, "mean_from_the_stack_with_no_layer": -0.177}, "r2SCAN": {"vacuum_step_hafnia_less_silica_eV": -1.344, "slab_gap_eV": 2.876, "highest_filled_state_shares": {"O": 0.93, "Si": 0.07, "Hf": 0.0, "La": 0.0, "Tm": 0.0}, "lowest_empty_state_shares": {"O": 0.52, "Si": 0.01, "Hf": 0.11, "La": 0.2, "Tm": 0.16}, "threshold_shift_V": -0.358, "largest_force_left_eV_per_angstrom": 0.114, "dopants": {"La": {"effective_coordination_number": 5.58, "oxygen_bond_angstrom": 2.447, "share_of_its_oxygens_on_Si": 0.42, "share_of_its_oxygens_on_Hf": 0.53}, "Tm": {"effective_coordination_number": 5.72, "oxygen_bond_angstrom": 2.216, "share_of_its_oxygens_on_Si": 0.18, "share_of_its_oxygens_on_Hf": 0.77}}, "Si_O_Si_bridges": 45, "oxygens_on_one_Si": 6, "O_O_bonds": 0}, "structure_from_the_learned_potentials": {"cell_angstrom": [10.5, 10.5, 29.0], "elements": "O O O O O Si Si Si Si O Si Si O O O O O O O O Si Si O O Si Si O O O O Si O O Si Si O O Si O O Si Si Si Si O Si O O O O O O Si Si O O O Si O O O O O Si O O O O O Si O O Hf O Hf Hf Hf Hf O O O O O O O O O O O Hf O O O O O O O O O O O O O O Hf Hf Hf O O O O O Hf Hf Hf O O O O O Hf Hf Hf Hf Hf Hf O Hf O Hf Hf O O O O O Hf Hf O O Hf O O O O O O La La O O O La O O O Tm La Tm Tm O O O Tm", "tags": "01101001111001001110010101100011110000111111101110000111000000000011100122111121112121122122212112121221121221212121121212212222112211112122211211111111111111111111", "positions_angstrom": [[1.5, 6.109, 8.598], [0.393, 1.346, 11.786], [6.445, 0.311, 13.81], [9.453, 1.032, 5.271], [2.498, 5.29, 12.087], [4.208, 8.184, 6.276], [9.647, 2.476, 6.066], [1.393, 5.773, 13.192], [0.56, 8.0, 11.571], [3.945, 9.444, 10.664], [7.781, 5.075, 9.452], [3.072, 6.487, 8.465], [7.533, 4.379, 7.968], [6.523, 2.58, 12.584], [8.498, 3.562, 5.653], [2.8, 2.696, 7.59], [2.23, 1.454, 9.887], [6.482, 5.168, 12.506], [4.882, 7.34, 12.015], [9.347, 2.106, 7.629], [7.524, 4.675, 6.381], [6.227, 3.81, 11.575], [7.769, 8.031, 7.71], [2.468, 2.679, 12.239], [6.704, 9.218, 7.74], [0.001, 6.59, 8.896], [2.205, 6.499, 14.383], [3.265, 4.152, 5.506], [8.193, 6.123, 5.997], [9.105, 8.671, 5.47], [1.397, 2.422, 10.924], [6.728, 4.862, 17.962], [9.319, 0.427, 9.766], [6.809, 0.961, 12.385], [9.963, 10.041, 5.783], [0.976, 9.902, 5.263], [5.645, 8.907, 6.555], [2.952, 1.328, 8.455], [5.947, 0.562, 11.059], [0.678, 3.663, 10.388], [6.464, 6.726, 11.812], [3.64, 7.908, 11.084], [9.713, 0.309, 11.327], [3.452, 4.002, 12.35], [0.694, 4.459, 13.881], [2.338, 2.895, 6.034], [8.401, 0.725, 12.175], [3.639, 6.805, 9.925], [6.926, 6.305, 10.26], [3.351, 7.867, 7.629], [0.69, 3.065, 5.902], [9.98, 10.101, 7.405], [4.397, 5.188, 6.144], [5.075, 10.306, 9.905], [5.983, 9.184, 9.184], [4.138, 4.168, 13.815], [5.934, 4.643, 5.941], [2.359, 10.478, 5.878], [3.961, 5.355, 7.712], [3.424, 9.337, 5.456], [2.252, 0.192, 7.51], [2.692, 1.472, 5.284], [4.458, 0.77, 8.719], [8.807, 7.499, 6.603], [10.143, 7.243, 7.466], [4.354, 6.725, 5.529], [0.128, 7.703, 10.058], [9.309, 5.586, 9.361], [4.645, 3.853, 11.213], [9.003, 0.622, 8.186], [7.481, 0.161, 7.757], [2.18, 8.106, 11.763], [3.979, 4.906, 23.308], [5.129, 3.155, 23.733], [7.838, 8.336, 19.636], [5.577, 3.155, 18.302], [0.5, 10.346, 18.155], [0.397, 6.476, 18.355], [10.378, 3.165, 23.737], [4.139, 10.156, 19.95], [4.307, 1.423, 18.002], [9.242, 6.963, 19.312], [2.686, 3.163, 23.684], [0.5, 3.336, 16.206], [5.449, 4.906, 21.919], [6.336, 6.348, 15.669], [4.061, 6.829, 19.282], [5.448, 8.408, 21.916], [10.375, 10.164, 23.732], [5.476, 10.191, 18.352], [7.933, 10.162, 23.682], [7.975, 8.412, 21.725], [5.45, 1.409, 21.914], [9.394, 3.02, 19.777], [2.684, 10.16, 23.679], [9.239, 9.869, 19.189], [3.573, 9.312, 17.711], [2.728, 1.415, 21.724], [1.27, 10.193, 16.211], [2.726, 8.413, 21.72], [5.48, 10.376, 16.239], [5.126, 10.158, 23.729], [5.123, 6.656, 23.732], [1.263, 8.354, 18.183], [5.442, 6.466, 17.633], [1.314, 10.164, 22.206], [3.023, 1.47, 19.678], [7.977, 4.91, 21.727], [10.374, 6.661, 23.733], [5.495, 3.016, 16.132], [7.932, 6.665, 23.682], [6.922, 1.369, 17.928], [6.567, 3.159, 22.207], [8.277, 1.357, 19.496], [1.317, 3.165, 22.208], [3.452, 9.429, 14.832], [6.782, 6.653, 20.118], [7.978, 1.414, 21.726], [6.819, 10.206, 20.02], [7.936, 3.162, 23.684], [3.07, 4.961, 19.62], [3.976, 8.408, 23.305], [9.227, 8.411, 23.31], [0.326, 3.117, 18.327], [6.563, 6.658, 22.208], [9.23, 4.911, 23.311], [2.682, 6.663, 23.675], [3.982, 1.408, 23.308], [1.702, 4.853, 18.136], [3.32, 0.382, 16.236], [6.565, 10.16, 22.207], [0.198, 8.413, 21.92], [1.765, 1.495, 18.067], [3.868, 6.833, 16.411], [1.626, 6.618, 20.08], [6.831, 3.016, 19.967], [9.23, 1.414, 23.311], [2.879, 8.499, 19.551], [0.2, 1.417, 21.921], [2.728, 4.908, 21.722], [1.312, 6.662, 22.204], [1.539, 10.25, 19.987], [1.614, 3.153, 20.055], [0.198, 4.912, 21.918], [7.208, 7.681, 12.823], [4.167, 3.194, 19.856], [4.236, 4.682, 17.856], [0.841, 2.007, 14.325], [5.568, 8.528, 14.528], [9.685, 1.422, 17.859], [6.431, 8.343, 18.058], [2.799, 2.027, 15.243], [9.451, 5.01, 15.558], [9.636, 4.818, 17.931], [10.268, 9.382, 11.898], [7.947, 3.324, 15.004], [2.155, 8.032, 15.934], [2.806, 4.54, 15.891], [6.14, 4.476, 14.697], [8.141, 4.906, 19.568], [7.316, 3.805, 10.39], [0.216, 6.762, 12.584], [0.386, 6.708, 16.369], [6.86, 1.523, 15.706]]}, "structure_after_r2SCAN": {"cell_angstrom": [10.5, 10.5, 29.0], "elements": "O O O O O Si Si Si Si O Si Si O O O O O O O O Si Si O O Si Si O O O O Si O O Si Si O O Si O O Si Si Si Si O Si O O O O O O Si Si O O O Si O O O O O Si O O O O O Si O O Hf O Hf Hf Hf Hf O O O O O O O O O O O Hf O O O O O O O O O O O O O O Hf Hf Hf O O O O O Hf Hf Hf O O O O O Hf Hf Hf Hf Hf Hf O Hf O Hf Hf O O O O O Hf Hf O O Hf O O O O O O La La O O O La O O O Tm La Tm Tm O O O Tm", "tags": "01101001111001001110010101100011110000111111101110000111000000000011100122111121112121122122212112121221121221212121121212212222112211112122211211111111111111111111", "positions_angstrom": [[1.5, 6.109, 8.598], [0.384, 1.339, 11.719], [6.43, 0.256, 13.7], [9.453, 1.032, 5.271], [2.485, 5.258, 11.927], [4.208, 8.184, 6.276], [9.647, 2.476, 6.066], [1.368, 5.698, 13.04], [0.552, 8.002, 11.523], [3.981, 9.464, 10.701], [7.797, 5.073, 9.437], [3.072, 6.487, 8.465], [7.533, 4.379, 7.968], [6.506, 2.584, 12.54], [8.498, 3.562, 5.653], [2.8, 2.696, 7.59], [2.201, 1.411, 9.859], [6.459, 5.166, 12.443], [4.867, 7.313, 11.994], [9.347, 2.106, 7.629], [7.524, 4.675, 6.381], [6.225, 3.808, 11.511], [7.769, 8.031, 7.71], [2.463, 2.66, 12.128], [6.704, 9.218, 7.74], [0.004, 6.595, 8.89], [2.182, 6.401, 14.238], [3.265, 4.152, 5.506], [8.193, 6.123, 5.997], [9.105, 8.671, 5.47], [1.372, 2.416, 10.848], [6.686, 4.708, 17.764], [9.297, 0.4, 9.756], [6.811, 0.968, 12.318], [9.963, 10.041, 5.783], [0.976, 9.902, 5.263], [5.645, 8.907, 6.555], [2.952, 1.328, 8.455], [6.006, 0.606, 10.961], [0.644, 3.637, 10.288], [6.446, 6.715, 11.74], [3.637, 7.923, 11.072], [9.704, 0.298, 11.303], [3.442, 3.976, 12.22], [0.672, 4.377, 13.705], [2.338, 2.895, 6.034], [8.414, 0.751, 12.162], [3.656, 6.828, 9.909], [6.897, 6.293, 10.193], [3.351, 7.867, 7.629], [0.69, 3.065, 5.902], [9.98, 10.101, 7.405], [4.397, 5.188, 6.144], [5.086, 10.305, 9.886], [5.971, 9.162, 9.173], [4.117, 4.136, 13.68], [5.934, 4.643, 5.941], [2.359, 10.478, 5.878], [3.961, 5.355, 7.712], [3.424, 9.337, 5.456], [2.252, 0.192, 7.51], [2.692, 1.472, 5.284], [4.458, 0.77, 8.719], [8.807, 7.499, 6.603], [10.143, 7.243, 7.466], [4.354, 6.725, 5.529], [0.119, 7.755, 10.006], [9.317, 5.596, 9.368], [4.655, 3.83, 11.102], [9.003, 0.622, 8.186], [7.481, 0.161, 7.757], [2.166, 8.122, 11.72], [3.932, 4.763, 23.104], [5.082, 3.012, 23.529], [7.795, 8.202, 19.437], [5.522, 3.019, 18.127], [0.457, 10.214, 17.951], [0.351, 6.353, 18.169], [10.332, 3.022, 23.533], [4.096, 10.014, 19.772], [4.266, 1.288, 17.838], [9.192, 6.834, 19.107], [2.64, 3.02, 23.48], [0.479, 3.234, 16.022], [5.403, 4.764, 21.715], [6.363, 6.244, 15.535], [4.007, 6.709, 19.098], [5.402, 8.265, 21.712], [10.329, 10.021, 23.528], [5.432, 10.055, 18.181], [7.887, 10.019, 23.478], [7.929, 8.269, 21.521], [5.403, 1.267, 21.71], [9.356, 2.873, 19.573], [2.637, 10.017, 23.475], [9.187, 9.732, 18.963], [3.508, 9.204, 17.523], [2.681, 1.272, 21.52], [1.237, 10.093, 16.007], [2.68, 8.271, 21.516], [5.451, 10.268, 16.082], [5.079, 10.016, 23.525], [5.077, 6.514, 23.528], [1.226, 8.229, 17.985], [5.425, 6.337, 17.477], [1.268, 10.022, 22.002], [2.97, 1.338, 19.483], [7.93, 4.768, 21.523], [10.328, 6.518, 23.529], [5.46, 2.858, 15.972], [7.886, 6.522, 23.478], [6.874, 1.228, 17.773], [6.521, 3.016, 22.003], [8.237, 1.216, 19.308], [1.271, 3.022, 22.004], [3.432, 9.334, 14.654], [6.728, 6.516, 19.901], [7.932, 1.271, 21.522], [6.779, 10.063, 19.833], [7.889, 3.019, 23.48], [3.022, 4.835, 19.425], [3.93, 8.265, 23.101], [9.18, 8.269, 23.106], [0.285, 2.982, 18.125], [6.517, 6.516, 22.004], [9.183, 4.768, 23.107], [2.636, 6.521, 23.471], [3.935, 1.265, 23.104], [1.658, 4.728, 17.945], [3.308, 0.284, 16.05], [6.518, 10.017, 22.003], [0.152, 8.271, 21.716], [1.721, 1.362, 17.868], [3.878, 6.744, 16.243], [1.573, 6.484, 19.882], [6.788, 2.875, 19.776], [9.184, 1.271, 23.107], [2.833, 8.373, 19.356], [0.153, 1.274, 21.717], [2.681, 4.766, 21.518], [1.266, 6.52, 22.0], [1.483, 10.122, 19.785], [1.565, 3.019, 19.852], [0.152, 4.77, 21.714], [7.217, 7.697, 12.698], [4.112, 3.066, 19.671], [4.194, 4.564, 17.675], [0.808, 1.876, 14.192], [5.572, 8.415, 14.447], [9.631, 1.287, 17.638], [6.392, 8.223, 17.856], [2.781, 1.93, 15.076], [9.432, 4.923, 15.372], [9.606, 4.692, 17.746], [10.257, 9.378, 11.897], [7.941, 3.207, 14.888], [2.138, 7.946, 15.778], [2.746, 4.452, 15.718], [6.123, 4.351, 14.59], [8.101, 4.766, 19.361], [7.357, 3.797, 10.375], [0.203, 6.722, 12.474], [0.341, 6.608, 16.193], [6.878, 1.402, 15.583]]}, "notes_on_the_results": {"known_limit": "Where our DFT code holds a lanthanide's 4f shell in the core, it uses pslibrary's PAW files with an added f projector. That projector was set by agreement with VASP, so a repeat in VASP isn't wholly independent. "}, "run_times": ["melt and quench of 2 cells with the learned potential PET-MAD, 64 runs (164 atoms): 2,121 to 5,505 s each on 4 vCPUs (AMD EPYC, Intel Xeon).", "r²SCAN relaxation in our DFT code, 128 runs (164 atoms): 119 to 1,366 s each on 16 vCPUs (AMD EPYC, Intel Xeon).", "HSE06 single point in our DFT code, 4 runs (164 atoms): 464 to 1,400 s each on 16 vCPUs (AMD EPYC, Intel Xeon)."]}